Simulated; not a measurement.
{"formula": "Pd8SnSb2", "space_group": "Cm", "property": "Bader charges", "method": {"name": "r²SCAN, with Bader's analysis of the density", "program": "our DFT code", "known_error": "In our tests on over 100 crystals, our DFT code's and VASP's mean charges of an element differed by 0.01 e in the median, and by about 0.3 e at most, in perchlorates, where our DFT code's match a calculation with all the electrons."}, "notes": ["Sites are numbered by element in the order of the structure's list, and are given only where an element's atoms differ by 0.05 e or more.", "A Bader charge is not an oxidation state: in a salt it's usually smaller, and in an alloy it also counts how the atoms share the space.", "Our own script averages the atoms' charges, and gives any maximum of the density on a bond between two like atoms of a non-metal or metalloid to those atoms.", "Electrons between the atoms, as in an electride, count as an atom's unless the density has a maximum there.", "The values leave out spin–orbit coupling."], "structure": {"cell": {"a": 7.758, "b": 13.012, "c": 4.384, "beta": 123.08}, "sites": [["Pd", "2a", 0, 0, 0], ["Pd", "2a", 0.2952, 0, 0.7749], ["Pd", "4b", 0.1352, 0.3751, 0.0926], ["Pd", "4b", 0.321, 0.1571, 0.2773], ["Pd", "4b", 0.3487, 0.2953, 0.8025], ["Sn", "2a", 0.5912, 0, 0.5514], ["Sb", "4b", 0.0511, 0.1575, 0.5031]], "relaxed_in": "r²SCAN", "starting_structure": "a calculated one from the Alexandria database"}, "values": {"mean_charges_e": {"Pd": -0.25, "Sn": 0.8, "Sb": 0.61}, "charges_of_unlike_sites_e": {"Pd1": -0.2, "Pd2": -0.3, "Pd3": -0.24, "Pd4": -0.22, "Pd5": -0.29}, "mean_basin_volumes_Å3": {"Pd": 16.8, "Sn": 16.2, "Sb": 17.5}}, "ground_state": {"method": "r²SCAN", "program": "our DFT code", "energy_above_hull_meV_per_atom": 32, "magnetic_order": "none"}, "run_times": {"this_property": ["Our DFT code, r²SCAN single point with Bader charges (11 atoms, 480 k-points): 50 s on 16 vCPUs (Intel Xeon)."]}}